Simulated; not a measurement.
{"formula": "C6H8CdCl2N2", "space_group": "P2_1/m", "property": "effective masses", "method": {"name": "r²SCAN+rVV10 without spin–orbit coupling or phonons, as the bare bands' conductivity masses, averaged over each edge's carriers at 300 K", "program": "The DFT code and BoltzTraP2 26.3.1", "known_error": "We have no test on bands as narrow as its holes', whose masses depend strongly on the functional, and whose real carriers often hop as small polarons, while in our tests the electrons' masses of 12 semiconductors were 8% off HSE06's."}, "notes": ["A carrier's mass is the harmonic mean over directions.", "The distance to the next band is the least at one k-point, among the states within 0.1 eV of the edge.", "Coordinates of k are in the reciprocal axes of the conventional cell.", "The remaining notes are on the crystal's structure and ground state.", "The gap in r²SCAN+rVV10 is typically 20 to 30% too narrow, by our tests."], "values": {"electron_mass_mₑ": 0.85, "electron_masses_by_direction_mₑ": {"along b": 0.55, "at 2° from the normal to the bc plane": 0.84, "at 2° from c": 1.9}, "electron_density_of_states_mass_mₑ": 0.92, "effective_density_of_conduction_states_at_300_K_per_cm3": 2.2e+19, "conduction_bottom_at": "Γ", "distance_to_the_next_conduction_band_eV": 0.48, "hole_mass_mₑ": 3.1, "hole_masses_by_direction_mₑ": {"at 11° from [101]": 2.3, "along b": 3.7, "at 18° from [10−1]": 4.0}, "hole_density_of_states_mass_mₑ": 2.9, "effective_density_of_valence_states_at_300_K_per_cm3": 1.2e+20, "valence_top_at": "zone-boundary point k = (0, 0, 0.5)", "distance_to_the_next_valence_band_eV": 0.19}, "structure": {"cell": {"a": 6.062, "b": 7.517, "c": 9.954, "beta": 107.63}, "sites": [["N", "4f", 0.3421, 0.0587, 0.1892], ["H", "4f", 0.1741, 0.0848, 0.6068], ["H", "4f", 0.2546, 0.5779, 0.4105], ["H", "4f", 0.4015, 0.5655, 0.2211], ["H", "4f", 0.459, 0.1149, 0.1467], ["Cd", "2a", 0, 0, 0], ["C", "4f", 0.2119, 0.1576, 0.5224], ["C", "4f", 0.2573, 0.0663, 0.4125], ["C", "4f", 0.3074, 0.1568, 0.3034], ["Cl", "2e", 0.1135, 0.25, 0.8499], ["Cl", "2e", 0.7607, 0.25, 0.0827]], "relaxed_in": "r²SCAN+rVV10", "starting_structure": "a measured one from the Crystallography Open Database"}, "ground_state": {"method": "r²SCAN+rVV10", "program": "dft", "energy_above_hull_meV_per_atom": 137, "magnetic_order": "none"}, "run_times": {"this_property": ["r²SCAN+rVV10 single point with band energies, 5 runs (38 atoms, 24 k-points): from 12 s (bands at 48 k-points) to 28 s (bands at 276 k-points) on 16 vCPUs (AMD EPYC), summing to 1.9 min.", "BoltzTraP2, band interpolation and Boltzmann transport (38 atoms, 5 bands, 550 irreducible k-points): 4 s on 4 vCPUs (AMD EPYC).", "Together these used 31 vCPU-minutes."]}}